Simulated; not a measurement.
{"formula": "La4P2TeS", "space_group": "P2/m", "property": "optical response and colour of a metal", "method": {"name": "r²SCAN+rVV10", "program": "dft", "known_error": "In our tests on 21 metals, its reflectance near 633 nm missed the measured one by 4 percentage points in the median, but by 19 to 28 in copper, TiN and AuAl₂, and in an earlier test by 38 in VN."}, "notes": ["The spectrum is that of independent particles, without local fields or spin–orbit coupling. The free electrons' damping isn't calculated, but taken as 0.1 eV. The transitions between bands are smeared by 0.1 eV, and their lifetimes, which would smooth peaks and dips, are left out.", "A reflectance is a flat surface's at normal incidence, and the colour is that of its mirror reflection in daylight. They and ε are means over polarisations. The film is free-standing and has that mean ε, and the sunlight is AM1.5G. The sphere is far smaller than the wavelength, and a value for a range is a mean over photon energy.", "r²SCAN+rVV10 misplaces the f levels of La, so the transitions from or to them are unreliable.", "The lowest plasmon is taken as the first energy at which ε₁ rises through zero with an ε₂ under 2, or under 5 if that zero is sharp. The strongest peak of energy loss can lie far higher."], "structure": {"cell": {"a": 7.46, "b": 4.296, "c": 7.547, "beta": 109.13}, "sites": [["La", "2m", 0.2682, 0, 0.7731], ["La", "2n", 0.2548, 0.5, 0.2343], ["P", "1a", 0, 0, 0], ["P", "1e", 0.5, 0.5, 0], ["Te", "1f", 0, 0.5, 0.5], ["S", "1g", 0.5, 0, 0.5]], "relaxed_in": "r²SCAN+rVV10", "starting_structure": "a calculated one from the Alexandria database"}, "values": {"unscreened_plasma_energy_of_free_electrons_eV": 3.58, "least_unscreened_plasma_energy_over_polarisations_eV": 3.26, "polarisation_of_plasmon_and_onset": "in the direction in which the crystal conducts best", "lowest_plasmon_eV": 1.48, "interband_onset_eV": null, "width_of_clear_window_above_plasmon_eV": 0.49, "reflectance_percent": {"450 nm": 27, "550 nm": 25, "633 nm": 16, "650 nm": 15}, "permittivity_at_633_nm": {"ε1": 5.3, "ε2": 1.2}, "interband_ε2": {"0.5 eV": 9.1, "0.75 eV": 7.8, "1 eV": 3.8, "1.25 eV": 1.8, "1.5 eV": 0.99, "2 eV": 1.1, "3 eV": 4.9, "5 eV": 8.1}, "colour_CIELAB": {"L*": 56, "a*": -10, "b*": -6, "C*": 11}, "sunlight_absorbed_by_an_opaque_piece_percent": 61, "daylight_through_a_10_nm_film_percent": 68, "width_of_hyperbolic_range_eV": 0.0, "absorption_of_a_small_sphere_in_water_um2_per_um3": {"400 to 700 nm": 8.3, "700 to 1350 nm": 21}, "mean_interband_ε2_from_800_to_2500_nm": 4.4}, "ground_state": {"method": "r²SCAN+rVV10", "program": "dft", "energy_above_hull_meV_per_atom": 35, "magnetic_order": "none"}, "notes_on_the_results": {"notes": ["The free electrons' plasma energy is 3.58 eV (3.7 at 9° from a, 3.7 along b and 3.3 nearly perpendicular to the ab plane). The plasmon is given for light polarised in the direction in which the crystal conducts best. With the transitions between bands, the lowest plasmon lies at 1.48 eV, where that polarisation's ε₁ rises through zero and ε₂, with the free electrons' part, is 1.2.", "Up to 8 eV, the mean ε₂ of the transitions between bands has a local peak of 9.2 at 4.2 eV. For light polarised in the direction in which the crystal conducts best, the ε₂ of the transitions between bands is already over 1 at 0.3 eV, the lowest energy that is looked at, so no onset is given. But it falls under 1 higher up. Counting only energies below 5 eV, it stays there longest from 1.34 eV, and that stretch ends at 1.97 eV. It stays under 1 from the plasmon up to 1.97 eV, which is a clear window of 0.49 eV.", "Between 0.5 and 5 eV, a small sphere of it in water absorbs with its most prominent peak at 1.30 eV, where its cross-section for each volume is 70 μm² per μm³ and ε is −3.4 + 1.5i for the polarisation that absorbs most. The sphere's plasmon needs ε₁ near −3.5 and a small ε₂.", "From 6.68 eV to 6.85 eV, ε₁ is negative for one polarisation and positive for another. But to count as hyperbolic it has to be larger in size than ε₂ in both, and no such range is 0.05 eV wide. Within that stretch it comes nearest at 6.78 eV, where ε is −0.66 + 8.7i along b and 0.72 + 8.7i along c."]}, "run_times": {"this_property": ["r²SCAN+rVV10 single point with independent-particle optics (8 atoms, 250 k-points, 150 bands, k·p interpolation between the k-points): 43 s on 16 vCPUs (AMD EPYC)."]}}